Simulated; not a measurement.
{"formula": "InTaO4", "space_group": "P2/c", "property": "the gap and the moments in a hybrid functional", "method": {"name": "a hybrid functional, starting from the crystal as relaxed in r²SCAN", "program": "dft", "settings": {"hybrid": "r2SCAN0"}, "run_in": "r²SCAN0", "as_run": ["The DFT code calculated the crystal as relaxed in r²SCAN, with no atom moved, in r²SCAN0, which has 25% exact exchange at every range, with the rest of exchange and correlation from r²SCAN."], "in_general": "Bands and any moments are made self-consistent in the hybrid from the ground state's magnetic order, with atoms held and without spin–orbit coupling. The less a crystal screens, the more exact exchange it needs. In our tests against 125 nonmagnetic solids' measured gaps, HSE06 was mostly nearer where PBE0 gave under 5 eV, which averaged 0.5 too wide. PBE0 was nearer above. Beyond 6.5 eV both fell short. The DFT code gives the levels and the moments, and our own scripts find the band edges among them."}, "notes": ["The DFT code calculated the crystal as relaxed in r²SCAN, with no atom moved, in r²SCAN0, which has 25% exact exchange at every range, with the rest of exchange and correlation from r²SCAN."], "values": {"band_gap_by_r²SCAN0_in_eV": 6.47}, "structure": {"cell": {"a": 4.843, "b": 5.799, "c": 5.168, "beta": 91.31}, "sites": [["In", "2e", 0, 0.1772, 0.25], ["Ta", "2f", 0.5, 0.6733, 0.25], ["O", "4g", 0.2404, 0.1202, 0.5994], ["O", "4g", 0.2856, 0.3969, 0.0633]], "relaxed_in": "r²SCAN", "starting_structure": "a measured one from the Crystallography Open Database"}, "notes_on_the_results": {"notes": ["Band gap (r²SCAN0): 6.47 eV, indirect, from a point near k = (0.33, 0, −0.26) to a point near k = (0.13, 0, 0.45). The least direct gap is 6.65 eV, at a point near k = (0.09, 0, 0.4). r²SCAN's own gap is 4.26 eV, and its least direct gap is 4.45 eV. Here k is in the reciprocal axes of the conventional cell."]}, "run_times": {"this_calculation": ["r²SCAN0 single point with band energies (12 atoms, 36 k-points, bands at 13 k-points): 40 s on 16 vCPUs (AMD EPYC)."]}}